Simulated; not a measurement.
{"formula": "VN", "space_group": "Fm-3m", "property": "surface energy and work function", "of": {"face": "(2 1 0)", "termination": "VN, with VN at 0.92 Å beneath it as cut"}, "method": {"name": "r²SCAN on a slab", "program": "dft", "known_error": "In our r²SCAN tests on four faces of Fe and Ni, work functions were 0.25 to 1.0 eV too low, and Fe's mean surface energy matched measurement; other magnets' are untested."}, "notes": ["The surface stress is rough: in our test on one face of a metal, it went from 0.8 to 1.9 N/m with the mesh and the thickness.", "The moments are sizes, for each element's outermost atoms, however deep those lie. Each is within a sphere whose radius is about 0.4 of its atom's shortest bond, so a change in that bond at the face changes the value by that alone.", "The cut breaks 51.8 V–V (2.90 to 2.95 Å) and 31.1 V–N (2.05 to 2.12 Å) bonds per nm², for the two new faces together.", "The slab is bare and stoichiometric. A learned potential (PET-OMat) chose its cut and starting positions, from which r²SCAN relaxed it, with its middle held. A reconstruction may have been missed, and no other thickness was tried.", "The remaining notes are on the crystal's structure and ground state.", "A real form can lie above another if it is made at high pressure or temperature. DFT can also misrank two forms, as r²SCAN puts rutile above anatase, and hcp Co above bcc.", "r²SCAN can give a metal moments that are too large, or that the real one lacks, and can choose the wrong order."], "caution": "Some of these results are doubtful; see the notes after them.", "structure": {"cell": {"a": 4.148}, "sites": [["V", "4a", 0, 0, 0], ["N", "4b", 0.5, 0.5, 0.5]], "relaxed_in": "r²SCAN", "starting_structure": "a measured one from the Crystallography Open Database", "slab": {"atoms": 24, "thickness_A": 11.1, "surface_cell": {"a": 4.1, "b": 5.13, "gamma": 66.4}}}, "values": {"surface_energy_J_per_m2": 1.65, "work_function_eV": 3.66, "tensile_surface_stress_averaged_over_directions_N_per_m": 1.0, "outer_atoms_move_out_from_slab_middle_A": {"N": -0.06, "V": -0.28}, "moment_within_spheres_of_topmost_atoms_μB": {"V": 0.69}, "their_moment_within_spheres_in_the_crystal_μB": {"V": 1.05}}, "measured": ["Measured on VN (Fm-3m): work function 3.56 eV."], "ground_state": {"method": "r²SCAN", "program": "dft", "energy_above_hull_meV_per_atom": 132, "magnetic_order": "antiferromagnetic"}, "notes_on_the_results": {"notes": ["Relaxed in the learned potential, the crystal itself gains a little by distorting, which may have lowered this surface energy by up to 0.12 J/m².", "The slab was started in the crystal's magnetic order, and no other was tried, but the spins of some V atoms near a face turned over.", "The remaining notes are on the crystal's structure and ground state.", "The crystal lies 132 meV per atom above another structure of this formula, one from the Materials Project in space group P-6m2.", "In its magnetic order, a distortion strains the crystal by up to 2.0%, which is averaged out in the structure that is given."]}, "run_times": {"this_property": ["The learned potential PET-OMat, first guess at the structure, which DFT may not use (4 atoms): 11 s on 4 vCPUs (AMD EPYC).", "The learned potential PET-OMat, screening and relaxations of candidate slabs, 4 runs (at most 96 atoms): from 26 s (1 face) to 55 s (7 faces) on 16 vCPUs, summing to 2.6 min.", "r²SCAN relaxation in a fixed cell, with its SCF unconverged, 2 runs (spin-polarised, cell with vacuum): 12 min (24 atoms, 81 k-points, 3 steps) and 20 min (36 atoms, 56 k-points) on 16 vCPUs (Intel Xeon).", "r²SCAN relaxation in a fixed cell, 2 runs (spin-polarised, cell with vacuum): 21 min (24 atoms, 81 k-points, 8 steps) and 51 min (36 atoms, 56 k-points, 6 steps) on 32 vCPUs (Intel Xeon).", "r²SCAN relaxation in a fixed cell, 2 runs (spin-polarised, cell with vacuum): 2.6 min (20 atoms, 104 k-points, 6 steps) and 24 min (36 atoms, 56 k-points, 8 steps) on 16 vCPUs (AMD EPYC).", "r²SCAN single point, 5 runs (spin-polarised): from 2.3 min (4 atoms, 5,830 k-points) to 15 min (36 atoms, 110 k-points, cell with vacuum) on 16 vCPUs, summing to 32 min.", "r²SCAN single point, 2 runs (4 atoms, spin-polarised): 1.8 min (5,852 k-points) and 6.2 min (7,056 k-points) on 4 vCPUs.", "Together these used 64 vCPU-hours.", "These runs were for 4 cuts of its faces together."]}}